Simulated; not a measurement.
{"formula": "BaLaCuO3", "space_group": "Cmcm", "property": "Seebeck coefficient against doping and temperature", "of": {"carriers": "holes"}, "method": {"name": "Boltzmann equation at a constant relaxation time, on r²SCAN's bands with spin–orbit coupling", "program": "The DFT code and BoltzTraP2 26.3.1", "known_error": "In our only tests with gaps over 1 eV in r²SCAN, on three oxides and TiCoSb, whose gaps reach 2.2 eV, it fell short of all 14 measured coefficients, typically by a third. Our checks add no k-points between the lines that a note describes, so a value can occasionally be off by several times what they show, above all where many bands cross near an edge, as in a supercell."}, "notes": ["Each mass is that of one parabolic band with as many holes and the same conductivity or Seebeck coefficient.", "The values without an axis are for grains of all orientations side by side.", "While one sign of carrier conducts, the coefficient depends on how the relaxation time changes with energy, and not on its length. The second set of values has scattering in proportion to the density of states, which in doped crystals missed measurements by more, nearly always falling short, and sometimes had the wrong sign.", "Doping only moves the Fermi level in the static crystal's bands, which is crude at 10²¹ per cm³. Phonon drag and polarons are left out, and whether the crystal can be so doped or so heated isn't calculated.", "The remaining notes are on the crystal's structure and ground state.", "r²SCAN binds monovalent Cu in oxides too weakly against divalent Cu and the metal, by about 0.1 eV for each Cu atom in our test against measurement. So it makes Cu₂O unstable against CuO and Cu, though the real one is stable.", "r²SCAN puts Cu's and Ag's filled d levels too high, so such a compound's gap is typically 0.8 to 1.5 eV too narrow, and can close."], "caution": "Some of these results are doubtful; see the notes after them.", "structure": {"cell": {"a": 3.969, "b": 13.533, "c": 8.491}, "sites": [["Ba", "4c", 0, 0.3051, 0.25], ["La", "4a", 0, 0, 0], ["Cu", "4c", 0, 0.6123, 0.25], ["O", "4c", 0, 0.9215, 0.25], ["O", "8f", 0, 0.3862, 0.5395]], "relaxed_in": "r²SCAN", "starting_structure": "a calculated one from the Alexandria database"}, "values": {"net_doping_per_cm3": [1e+18, 1e+19, 1e+20, 1e+21], "seebeck_coefficient_microvolt_per_K": {"300 K": [757, 559, 360, 165], "600 K": [816, 618, 419, 221], "900 K": [848, 650, 451, 253]}, "seebeck_coefficient_with_scattering_by_density_of_states_microvolt_per_K": {"300 K": [728, 530, 332, 140], "600 K": [790, 592, 393, 196], "900 K": [829, 630, 432, 235]}, "seebeck_coefficient_by_axis_microvolt_per_K": {"a": {"300 K": [776, 578, 380, 184], "600 K": [846, 648, 450, 253], "900 K": [874, 675, 477, 278]}, "b": {"300 K": [719, 521, 322, 125], "600 K": [778, 580, 381, 183], "900 K": [816, 617, 419, 221]}, "c": {"300 K": [757, 559, 360, 165], "600 K": [811, 612, 414, 215], "900 K": [842, 644, 446, 247]}}, "conductivity_over_relaxation_time_1e18_per_ohm_m_s": {"300 K": [0.0066, 0.066, 0.66, 6.1], "600 K": [0.0049, 0.049, 0.48, 4.5], "900 K": [0.0037, 0.037, 0.37, 3.5]}, "conductivity_over_relaxation_time_by_axis_1e18_per_ohm_m_s": {"a": {"300 K": [0.0032, 0.032, 0.32, 3.1], "600 K": [0.0029, 0.029, 0.28, 2.8], "900 K": [0.0025, 0.025, 0.25, 2.4]}, "b": {"300 K": [0.0016, 0.016, 0.16, 1.3], "600 K": [0.00087, 0.0087, 0.086, 0.75], "900 K": [0.00056, 0.0056, 0.055, 0.5]}, "c": {"300 K": [0.015, 0.15, 1.5, 14], "600 K": [0.011, 0.11, 1.1, 10], "900 K": [0.008, 0.08, 0.8, 7.5]}}, "fermi_level_below_the_valence_band_top_eV": {"300 K": [-0.17, -0.11, -0.05, 0.02], "600 K": [-0.39, -0.27, -0.15, -0.03], "900 K": [-0.63, -0.46, -0.28, -0.09]}, "conductivity_mass_in_electron_masses": {"300 K": [4.3, 4.3, 4.3, 4.6], "600 K": [5.8, 5.8, 5.8, 6.2], "900 K": [7.6, 7.7, 7.7, 8.1]}, "seebeck_mass_in_electron_masses": {"300 K": [7.7, 7.7, 7.6, 7.0], "600 K": [6.1, 6.1, 6.0, 5.8], "900 K": [5.2, 5.2, 5.2, 5.0]}, "highest_power_factor_over_relaxation_time_1e10_W_per_m_K2_s": {"300 K": 17, "600 K": 22, "900 K": 22}, "doping_at_that_power_factor_per_cm3": {"300 K": 9e+20, "600 K": 1e+21, "900 K": 1e+21}, "seebeck_coefficient_at_that_power_factor_microvolt_per_K": {"300 K": 178, "600 K": 221, "900 K": 253}, "gap_of_these_bands_eV": 2.6}, "ground_state": {"method": "r²SCAN", "program": "dft", "energy_above_hull_meV_per_atom": 41, "magnetic_order": "none"}, "notes_on_the_results": {"notes": ["The bands have a gap of 2.60 eV, against a gap of 2.62 eV without spin–orbit coupling. r²SCAN puts empty f bands too low and filled ones too high, so these results would be unreliable if the narrow f bands of La lay near a band edge, which this calculation doesn't tell.", "Within 0.3 eV of their top, the valence bands have maxima at Γ (one valley), at a point near k = (0.44, 0.98, 0) (2 valleys, 0.08 eV lower), at Γ (one valley, 0.12 eV lower) and at the zone-boundary point k = (0.5, 0.5, 0) (one valley, 0.19 eV lower). Here k is in the reciprocal axes of the conventional cell. Valleys with a barrier of under 15 meV between them count as one. Where two bands cross, the interpolation can make the crossing look like a valley.", "The sums count the calculated bands' states within 1.2 eV of the band edges, with BoltzTraP2's limit on the Fermi function's argument (fd._FD_XMAX) set to 60. For the second set, our script finds the mean squared velocity at each energy in bins of 0.005 meV, on up to eight randomly shifted k-meshes.", "BoltzTraP2 interpolated the bands from 631 k-points that symmetry leaves distinct, and misses further points near the edges by about 1 meV. The crystal's lattice planes lie up to 8.5 Å apart, so each k-point near a band edge was put on a line of 16 across the zone, at right angles to those planes. As a check, the sums were repeated with lines of half as many, and with a Fourier series that is smoother from one line to the next, each time with other random shifts. That changes the given tables of Seebeck coefficients and conductivities by 2% or less, with a coefficient's size taken as at least 86 μV/K and at most 500.", "The highest power factor is sought among the dopings of 10¹⁷ to 10²¹ per cm³ that give the coefficient the carriers' own sign, and leave the Fermi level within 0.5 eV of the gap. At 600 and 900 K it is still rising at one of those limits."]}, "run_times": {"this_property": ["r²SCAN+SOC single point with band energies, 3 runs (12 atoms, 48 k-points): from 21 s (bands at 45 k-points) to 4.1 min (bands at 186 k-points) on 16 vCPUs (Intel Xeon), summing to 4.8 min.", "r²SCAN+SOC single point with band energies, 2 runs (12 atoms, 48 k-points, bands at 214 k-points): 77 s to 2.0 min each on 16 vCPUs (Intel Xeon).", "BoltzTraP2, band interpolation and Boltzmann transport, 3 runs (12 atoms, 9 bands): from 13 s (368 irreducible k-points) to 15 s (631 irreducible k-points) on 4 vCPUs (AMD EPYC), summing to 42 s.", "BoltzTraP2, band interpolation and search for valleys (12 atoms, 9 bands, 209 irreducible k-points): 4 s on 4 vCPUs (AMD EPYC).", "Together these used 2.2 vCPU-hours."]}}